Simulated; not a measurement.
{"formula": "NaSmP2S6", "space_group": "P2_1/c", "property": "relaxed structure and ground state", "method": {"name": "SCAN", "program": "VASP 6.6.1", "in_general": "The crystal is relaxed with density functional theory in VASP, a plane-wave PAW code, using SCAN, a meta-GGA functional, with spin. DFT starts from a learned potential's guess (PET-MAD or PET-OMat) where that lies near the starting structure, and from the starting structure too where the guess goes far. A few collinear magnetic orders are tried wherever a moment survives, and the relaxation keeps the starting symmetry unless such an order lowers it. All this is at 0 K, for perfectly ordered crystals, without zero-point energy, spin–orbit coupling, a Hubbard U or long-range dispersion forces. VASP gives the energies, forces and stresses, and our own optimiser moves the atoms and the cell, with the stress corrected for the finite cutoff.", "caveats": ["Sm's empty 4f level may really lie below the conduction band, and narrow the gap.", "Holding 4f in the core can leave false steps in formation energy against La and Lu, which keep it in the valence. We haven't measured them in SCAN. A frozen 4f shell overstates the lanthanides' contraction. In our r²SCAN tests against measured cells, insulators' volumes were typically 2% too large with Pr or Nd and 1 to 2% too small with Dy to Tm, against 0.5% too large with Y, La or Lu.", "Our PAW files hold the 4f electrons of Sm in the core, as those of a trivalent ion, so its 4f moments and levels are left out unless a method treats that shell by name."]}, "notes": ["Sm is calculated as trivalent, with its 4f electrons held in the core, so their moment and levels are left out.", "Holding 4f in the core can leave false steps in formation energy against La and Lu, which keep it in the valence. We haven't measured them in SCAN. A frozen 4f shell overstates the lanthanides' contraction. In our r²SCAN tests against measured cells, insulators' volumes were typically 2% too large with Pr or Nd and 1 to 2% too small with Dy to Tm, against 0.5% too large with Y, La or Lu. Sm's empty 4f level may really lie below the conduction band, and narrow the gap."], "values": {"volume_Å3_per_atom": 22.02, "density_g_per_cm3": 3.22, "formation_energy_eV_per_atom": -1.101, "band_gap_eV": 3.18, "least_direct_gap_eV": 3.25, "magnetic_order_without_4f_moments": "none"}, "structure": {"cell": {"a": 11.661, "b": 7.316, "c": 11.097, "beta": 111.49}, "sites": [["Na", "4e", 0.1421, 0.1101, 0.3786], ["Sm", "4e", 0.3474, 0.6108, 0.5902], ["P", "4e", 0.1917, 0.6142, 0.2459], ["P", "4e", 0.3233, 0.1034, 0.7486], ["S", "4e", 0.0847, 0.5046, 0.3305], ["S", "4e", 0.1211, 0.6995, 0.0613], ["S", "4e", 0.2179, 0.2031, 0.1313], ["S", "4e", 0.3039, 0.6865, 0.8529], ["S", "4e", 0.4057, 0.1874, 0.9346], ["S", "4e", 0.4489, 0.5197, 0.1868]], "relaxed_in": "SCAN", "starting_structure": "a measured one from the Crystallography Open Database", "before_relaxation": {"space_group": "P2_1/c", "cell": {"a": 11.579, "b": 7.299, "c": 11.072, "beta": 111.3}, "sites": [["Na", "4e", 0.1397, 0.109, 0.3791], ["Sm", "4e", 0.3461, 0.6099, 0.5906], ["P", "4e", 0.1927, 0.6145, 0.2493], ["P", "4e", 0.3232, 0.1036, 0.7495], ["S", "4e", 0.0879, 0.5068, 0.3385], ["S", "4e", 0.1191, 0.7004, 0.0651], ["S", "4e", 0.216, 0.2029, 0.1333], ["S", "4e", 0.307, 0.6853, 0.8547], ["S", "4e", 0.407, 0.1877, 0.9356], ["S", "4e", 0.4491, 0.5197, 0.1857]]}}, "measured": ["Measured at an unlisted temperature: a = 11.579 Å, b = 7.299 Å, c = 11.072 Å and β = 111.30° (Goh et al., Journal of Solid State Chemistry 160, 195, 2001; COD 1526110). The relaxed volume is 1.0% larger. In the measured cell, the relaxed fractional coordinates put every atom within 0.09 Å of its measured place."], "notes_on_the_results": {"notes": ["Relaxed NaSmP₂S₆: space group P2_1/c, 40 atoms in the primitive cell, 22.02 Å³ per atom, 3.22 g/cm³", "Neighbours: Na has 8 S at 2.91 to 3.43 Å [1 more S at 4.05 Å]. Sm has 9 S at 2.87 to 3.44 Å. P1 and P2 have 3 S at 1.99 to 2.04 Å and 1 P at 2.20 Å. S1 has 1 P at 1.99 Å, 2 Na at 2.91 and 2.97 Å and 1 Sm at 3.44 Å. S2 and S3 have 1 P at 2.01 Å, 1 Sm at 2.87 to 2.89 Å and 2 Na at 2.95 to 3.43 Å. S4 and S5 have 1 P at 2.03 Å, 2 Sm at 2.90 to 3.18 Å and 1 Na at 2.96 to 3.26 Å. S6 has 1 P at 2.04 Å and 2 Sm at 2.89 and 2.99 Å. The shortest Sm–P distance is 3.55 Å and Na–P 3.62 Å.", "Formation energy: −1.101 eV per atom, from bcc Na (space group Im-3m), rhombohedral Sm (space group R-3m), black P (space group Cmce; measured enthalpies usually start from red P or else from white P, which lies higher) and orthorhombic S₈ (space group Fddd).", "Magnetism: no moments survive from a start with parallel spins. Sm's 4f moment is left out, since its 4f electrons are held in the core.", "Band gap (SCAN): 3.18 eV, indirect, from a point near k = (0.36, 0.24, −0.37) to a point near k = (0.05, 0, −0.41). At their nearest, the two edges' k-points lie 0.28 Å⁻¹ apart. The least direct gap is 3.25 eV, at Γ. Here k is in the reciprocal axes of the conventional cell."]}, "run_times": {"this_calculation": ["The learned potential PET-OMat, first guess at the structure, which DFT may not use (40 atoms): 16 s on 4 vCPUs (AMD EPYC).", "VASP, SCAN single point, 2 runs (40 atoms): 4.4 min (9 k-points, spin-polarised, light settings) and 7.0 min (24 k-points) on 16 vCPUs (Intel Xeon).", "The learned potential PET-OMat, finite-difference Hessian to precondition DFT's relaxation (40 atoms): 16 s on 4 vCPUs (AMD EPYC).", "VASP, SCAN relaxation (40 atoms, 9 k-points, 5 steps): 16 min on 16 vCPUs (Intel Xeon).", "VASP, SCAN single point with band energies (40 atoms, 12 k-points, bands at 113 k-points): 66 min on 16 vCPUs (Intel Xeon).", "Together these used 25 vCPU-hours."]}}